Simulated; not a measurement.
{"formula": "BeCdSi2P4", "space_group": "I-4", "property": "self-trapping of a carrier as a small polaron", "of": {"carrier": "electron"}, "method": {"name": "r²SCAN supercell at one k-point, searched from several distortions in PBEsol, with the carrier's self-interaction avoided by taking its energy from an orbital of the distorted, neutral cell and its forces from a run with a twentieth of it", "program": "VASP 6.6.1, with our DFT code for the permittivities", "known_error": "In 34 cases in oxides and halides, of which only three were free holes, it agreed with measurement on whether a carrier traps itself."}, "notes": ["A starting distortion around a single atom was calculated for Si, and for no other element.", "Only a few of the crystal's bonds and sites were distorted, so a trap elsewhere isn't ruled out.", "The remaining notes are on the crystal's structure and ground state.", "The gap in r²SCAN is typically 20 to 30% too narrow, by our tests."], "values": {"trapping_energy_eV": 0.0}, "structure": {"cell": {"a": 5.376, "c": 10.466}, "sites": [["Be", "2a", 0, 0, 0], ["Cd", "2c", 0, 0.5, 0.25], ["Si", "2b", 0, 0, 0.5], ["Si", "2d", 0, 0.5, 0.75], ["P", "8g", 0.2257, 0.2668, 0.8856]], "relaxed_in": "r²SCAN", "starting_structure": "a calculated one from the Open Quantum Materials Database"}, "ground_state": {"method": "r²SCAN", "program": "our DFT code", "energy_above_hull_meV_per_atom": 48, "magnetic_order": "none"}, "notes_on_the_results": {"notes": ["The supercell has 48 atoms, and its images lie 10.0 Å apart. In that cell, at one mean-value k-point, away from Γ, VASP relaxed three starting distortions with PBEsol, in which none bound the electron, and then the likeliest of them with r²SCAN. In r²SCAN, at that k-point, the undistorted cell's lowest empty orbital is 34% on Si, 34% on P, 21% on Be and 11% on Cd, counting only what lies within spheres about the atoms, which would miss much of it if it is s-like.", "No self-trapped electron was found. From the likeliest starting structure it spread too far to count as localised in both functionals, even when the forces that it exerts on the atoms were artificially increased. So the trapping energy is given as 0. A large polaron, wider than the cell, isn't ruled out."]}, "run_times": {"this_property": ["Our DFT code, r²SCAN single point (8 atoms, 75 k-points): 6 s on 4 vCPUs (Intel Xeon Platinum 8488C).", "Our DFT code, r²SCAN DFPT Γ-point phonons, permittivity and Born charges with their ground state (8 atoms, 5×5×5 k-mesh, further k-points of its own for the field's response): 25 s on 16 vCPUs (AMD EPYC)."]}}